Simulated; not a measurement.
{"material": "amorphous TiZnO₃ on GaN", "family": "amorphous insulators on GaN and silicon carbide", "design": {"channel": "GaN", "host": "Ti", "guest": "Zn", "share": 0.5, "nitrogen": 0}, "what": "one periodic stack of amorphous TiZnO₃ and GaN(0001), with two interfaces", "formula": "Ga120Ti24Zn24H18N120O81", "method": "Quenched from the melt with the learned potential PET-MAD, and partly relaxed in r²SCAN with the channel's inner planes held. The barriers use this stack's line-up, HSE06 edges for the channel, and dielectric-dependent PBE0 edges for the vibrating glass. The channel is two mirrored halves, whose backs are capped with hydrogen and face each other across a gap.", "check_against_measurements": {"summary": "Barriers for holes were compared with 18 photoemission values from three groups, mostly of simple oxides on GaN. A change of insulator within one group's values was 0.63 eV off, against 1.03 eV for predicting no change, but among the metal oxides alone it was hardly better than predicting no change. Barriers for electrons failed the same check (1.6 eV off, no better than no change), and oxynitrides, the interface's own dipole and the other properties are unchecked.", "properties": {"barrier for holes": {"bar": "missed, with an error in a change of 0.63 eV, where 0.5 was allowed and predicting no change gives 1.03", "least_change_taken_as_resolved": "0.65 eV"}}, "failed": {"barrier for electrons": "an error in a change of 1.63 eV, against a bar of 0.50 and 1.60 for predicting no change"}}, "known_limit": "Against 12 measured cases on GaN and SiC, ten of this method's conduction edges were within about 0.8 eV, as often high as low. MgO's was about 3 eV too low, and that of an oxide of Al and Ti 1.5 eV too high. So a change in the barrier for electrons between insulators was no better than predicting none.", "caveats": ["By our own rule, a cell is partly crystallised if its cations' strongest Bragg peak is over half a perfect crystal's. Glassy ones have 0.15 to 0.4 of it, and some lie between.", "The hybrid's gaps of these glasses can miss those of real films by about 2 eV either way. Silica's is 9.9 eV against a measured 8.9 (Afanas'ev and Stesmans, 2000), and MgO's barriers on GaN are 2.3 eV for holes and 0.1 for electrons, against a measured 1.2 and 2.8 (Supardan and colleagues, 2019)."], "against_photoemission": "This very pair wasn't compared. In the check's TiO₂ on GaN, the insulator's conduction edge over the channel's valence edge is 0.53 eV above one group's measured value, and the barrier for holes is 0.34 eV above one group's measured value. In the check's ZnO on GaN, the barrier for holes is 0.71 eV below one group's measured value. This design may miss by another amount.", "quench_ps": 15.0, "partly_crystallised": false, "strongest_bragg_peak_of_the_cations": 0.267, "barriers_ev": {"electrons": 1.168, "holes": 0.557}, "r2scan_gap_at_one_k_point_ev": 2.406, "largest_force_left_ev_angstrom": 0.034, "structure_from_learned_potential": {"lattice_angstrom": [[9.567, 5.524, 0.0], [-9.567, 5.524, 0.0], [0.0, 0.0, 45.858]], "sites_fractional": [["Ga", 0.0037, 0.5001, 0.6111], ["Ga", 0.1715, 0.8317, 0.6128], ["Ga", 0.0048, 0.0006, 0.6131], ["Ga", 0.1666, 0.3295, 0.6103], ["Ga", 0.333, 0.6634, 0.6111], ["Ga", 0.3342, 0.1681, 0.6116], ["Ga", 0.5045, 0.499, 0.6108], ["Ga", 0.6657, 0.8315, 0.6119], ["Ga", 0.5023, 0.0031, 0.6133], ["Ga", 0.6709, 0.3349, 0.6105], ["Ga", 0.8353, 0.6656, 0.6112], ["Ga", 0.833, 0.1668, 0.612], ["N", 0.1689, 0.6661, 0.5972], ["N", 0.3354, 0.0003, 0.5987], ["N", 0.1677, 0.1645, 0.5968], ["N", 0.3363, 0.4985, 0.5976], ["N", 0.5002, 0.8348, 0.5987], ["N", 0.503, 0.3326, 0.5974], ["N", 0.6696, 0.668, 0.5974], ["N", 0.8345, 0.9986, 0.5993], ["N", 0.6663, 0.1656, 0.5976], ["N", 0.8373, 0.5011, 0.5971], ["N", 0.0039, 0.8322, 0.5989], ["N", 1.0, 0.3321, 0.5975], ["Ga", 0.1668, 0.6668, 0.555], ["Ga", 0.3337, 1.0, 0.5558], ["Ga", 0.1667, 0.1661, 0.5549], ["Ga", 0.3337, 0.4998, 0.5551], ["Ga", 0.5, 0.8339, 0.5557], ["Ga", 0.5001, 0.333, 0.555], ["Ga", 0.6671, 0.6669, 0.555], ["Ga", 0.8339, 0.9999, 0.5559], ["Ga", 0.6663, 0.1661, 0.5552], ["Ga", 0.834, 0.5003, 0.5549], ["Ga", 0.001, 0.8335, 0.5558], ["Ga", 0.9998, 0.3332, 0.5551], ["N", 0.0, 0.5, 0.5412], ["N", 0.1667, 0.8333, 0.5412], ["N", 0.0, 0.0, 0.5412], ["N", 0.1667, 0.3333, 0.5412], ["N", 0.3333, 0.6667, 0.5412], ["N", 0.3333, 0.1667, 0.5412], ["N", 0.5, 0.5, 0.5412], ["N", 0.6667, 0.8333, 0.5412], ["N", 0.5, 0.0, 0.5412], ["N", 0.6667, 0.3333, 0.5412], ["N", 0.8333, 0.6667, 0.5412], ["N", 0.8333, 0.1667, 0.5412], ["Ga", 0.0, 0.5, 0.4986], ["Ga", 0.1667, 0.8333, 0.4986], ["Ga", 0.0, 0.0, 0.4986], ["Ga", 0.1667, 0.3333, 0.4986], ["Ga", 0.3333, 0.6667, 0.4986], ["Ga", 0.3333, 0.1667, 0.4986], ["Ga", 0.5, 0.5, 0.4986], ["Ga", 0.6667, 0.8333, 0.4986], ["Ga", 0.5, 0.0, 0.4986], ["Ga", 0.6667, 0.3333, 0.4986], ["Ga", 0.8333, 0.6667, 0.4986], ["Ga", 0.8333, 0.1667, 0.4986], ["N", 0.1667, 0.6667, 0.4846], ["N", 0.3333, 1.0, 0.4846], ["N", 0.1667, 0.1667, 0.4846], ["N", 0.3333, 0.5, 0.4846], ["N", 0.5, 0.8333, 0.4846], ["N", 0.5, 0.3333, 0.4846], ["N", 0.6667, 0.6667, 0.4846], ["N", 0.8333, 1.0, 0.4846], ["N", 0.6667, 0.1667, 0.4846], ["N", 0.8333, 0.5, 0.4846], ["N", 0.0, 0.8333, 0.4846], ["N", 1.0, 0.3333, 0.4846], ["Ga", 0.1667, 0.6667, 0.4419], ["Ga", 0.3333, 1.0, 0.4419], ["Ga", 0.1667, 0.1667, 0.4419], ["Ga", 0.3333, 0.5, 0.4419], ["Ga", 0.5, 0.8333, 0.4419], ["Ga", 0.5, 0.3333, 0.4419], ["Ga", 0.6667, 0.6667, 0.4419], ["Ga", 0.8333, 1.0, 0.4419], ["Ga", 0.6667, 0.1667, 0.4419], ["Ga", 0.8333, 0.5, 0.4419], ["Ga", 0.0, 0.8333, 0.4419], ["Ga", 1.0, 0.3333, 0.4419], ["N", 0.0, 0.5, 0.428], ["N", 0.1667, 0.8333, 0.428], ["N", 0.0, 0.0, 0.428], ["N", 0.1667, 0.3333, 0.428], ["N", 0.3333, 0.6667, 0.428], ["N", 0.3333, 0.1667, 0.428], ["N", 0.5, 0.5, 0.428], ["N", 0.6667, 0.8333, 0.428], ["N", 0.5, 0.0, 0.428], ["N", 0.6667, 0.3333, 0.428], ["N", 0.8333, 0.6667, 0.428], ["N", 0.8333, 0.1667, 0.428], ["Ga", 0.0, 0.5, 0.3853], ["Ga", 0.1667, 0.8333, 0.3853], ["Ga", 0.0, 0.0, 0.3853], ["Ga", 0.1667, 0.3333, 0.3853], ["Ga", 0.3333, 0.6667, 0.3853], ["Ga", 0.3333, 0.1667, 0.3853], ["Ga", 0.5, 0.5, 0.3853], ["Ga", 0.6667, 0.8333, 0.3853], ["Ga", 0.5, 0.0, 0.3853], ["Ga", 0.6667, 0.3333, 0.3853], ["Ga", 0.8333, 0.6667, 0.3853], ["Ga", 0.8333, 0.1667, 0.3853], ["N", 0.1667, 0.6667, 0.3713], ["N", 0.3333, 1.0, 0.3713], ["N", 0.1667, 0.1667, 0.3713], ["N", 0.3333, 0.5, 0.3713], ["N", 0.5, 0.8333, 0.3713], ["N", 0.5, 0.3333, 0.3713], ["N", 0.6667, 0.6667, 0.3713], ["N", 0.8333, 1.0, 0.3713], ["N", 0.6667, 0.1667, 0.3713], ["N", 0.8333, 0.5, 0.3713], ["N", 0.0, 0.8333, 0.3713], ["N", 1.0, 0.3333, 0.3713], ["H", 0.3333, 1.0, 0.3491], ["H", 0.1667, 0.1667, 0.3491], ["H", 0.3333, 0.5, 0.3491], ["H", 0.5, 0.8333, 0.3491], ["H", 0.6667, 0.6667, 0.3491], ["H", 0.6667, 0.1667, 0.3491], ["H", 0.8333, 0.5, 0.3491], ["H", 0.0, 0.8333, 0.3491], ["H", 1.0, 0.3333, 0.3491], ["Ga", 0.0001, 0.5052, 0.001], ["Ga", 0.1668, 0.836, 0.002], ["Ga", 0.0002, 0.0007, 0.9995], ["Ga", 0.1557, 0.3317, 0.9969], ["Ga", 0.3313, 0.6685, 0.9995], ["Ga", 0.3348, 0.1706, 0.999], ["Ga", 0.4933, 0.5023, 0.9997], ["Ga", 0.6598, 0.8343, 0.0008], ["Ga", 0.4979, 0.0013, 0.0016], ["Ga", 0.6642, 0.3395, 0.0016], ["Ga", 0.8304, 0.6692, 0.0013], ["Ga", 0.8275, 0.1704, 0.9999], ["N", 0.1671, 0.6695, 0.0146], ["N", 0.3319, 0.0033, 0.0145], ["N", 0.1656, 0.1695, 0.0124], ["N", 0.3246, 0.4979, 0.0124], ["N", 0.4945, 0.833, 0.0149], ["N", 0.4956, 0.3378, 0.0144], ["N", 0.6617, 0.6681, 0.0143], ["N", 0.832, 0.0024, 0.0127], ["N", 0.663, 0.1714, 0.0148], ["N", 0.8333, 0.5041, 0.0143], ["N", 0.9984, 0.8345, 0.0142], ["N", 0.9945, 0.3355, 0.014], ["Ga", 0.1673, 0.6669, 0.057], ["Ga", 0.3336, 0.001, 0.0568], ["Ga", 0.167, 0.1677, 0.0557], ["Ga", 0.3317, 0.4992, 0.0558], ["Ga", 0.499, 0.8329, 0.057], ["Ga", 0.4989, 0.3337, 0.0567], ["Ga", 0.6656, 0.6665, 0.0568], ["Ga", 0.8335, 0.0005, 0.0561], ["Ga", 0.6666, 0.1674, 0.057], ["Ga", 0.8337, 0.5004, 0.0569], ["Ga", 0.9999, 0.8337, 0.0569], ["Ga", 0.9998, 0.3334, 0.0564], ["N", 0.0, 0.5, 0.0706], ["N", 0.1667, 0.8333, 0.0706], ["N", 0.0, 0.0, 0.0706], ["N", 0.1667, 0.3333, 0.0706], ["N", 0.3333, 0.6667, 0.0706], ["N", 0.3333, 0.1667, 0.0706], ["N", 0.5, 0.5, 0.0706], ["N", 0.6667, 0.8333, 0.0706], ["N", 0.5, 0.0, 0.0706], ["N", 0.6667, 0.3333, 0.0706], ["N", 0.8333, 0.6667, 0.0706], ["N", 0.8333, 0.1667, 0.0706], ["Ga", 0.0, 0.5, 0.1133], ["Ga", 0.1667, 0.8333, 0.1133], ["Ga", 0.0, 0.0, 0.1133], ["Ga", 0.1667, 0.3333, 0.1133], ["Ga", 0.3333, 0.6667, 0.1133], ["Ga", 0.3333, 0.1667, 0.1133], ["Ga", 0.5, 0.5, 0.1133], ["Ga", 0.6667, 0.8333, 0.1133], ["Ga", 0.5, 0.0, 0.1133], ["Ga", 0.6667, 0.3333, 0.1133], ["Ga", 0.8333, 0.6667, 0.1133], ["Ga", 0.8333, 0.1667, 0.1133], ["N", 0.1667, 0.6667, 0.1272], ["N", 0.3333, 1.0, 0.1272], ["N", 0.1667, 0.1667, 0.1272], ["N", 0.3333, 0.5, 0.1272], ["N", 0.5, 0.8333, 0.1272], ["N", 0.5, 0.3333, 0.1272], ["N", 0.6667, 0.6667, 0.1272], ["N", 0.8333, 1.0, 0.1272], ["N", 0.6667, 0.1667, 0.1272], ["N", 0.8333, 0.5, 0.1272], ["N", 0.0, 0.8333, 0.1272], ["N", 1.0, 0.3333, 0.1272], ["Ga", 0.1667, 0.6667, 0.1699], ["Ga", 0.3333, 1.0, 0.1699], ["Ga", 0.1667, 0.1667, 0.1699], ["Ga", 0.3333, 0.5, 0.1699], ["Ga", 0.5, 0.8333, 0.1699], ["Ga", 0.5, 0.3333, 0.1699], ["Ga", 0.6667, 0.6667, 0.1699], ["Ga", 0.8333, 1.0, 0.1699], ["Ga", 0.6667, 0.1667, 0.1699], ["Ga", 0.8333, 0.5, 0.1699], ["Ga", 0.0, 0.8333, 0.1699], ["Ga", 1.0, 0.3333, 0.1699], ["N", 0.0, 0.5, 0.1839], ["N", 0.1667, 0.8333, 0.1839], ["N", 0.0, 0.0, 0.1839], ["N", 0.1667, 0.3333, 0.1839], ["N", 0.3333, 0.6667, 0.1839], ["N", 0.3333, 0.1667, 0.1839], ["N", 0.5, 0.5, 0.1839], ["N", 0.6667, 0.8333, 0.1839], ["N", 0.5, 0.0, 0.1839], ["N", 0.6667, 0.3333, 0.1839], ["N", 0.8333, 0.6667, 0.1839], ["N", 0.8333, 0.1667, 0.1839], ["Ga", 0.0, 0.5, 0.2265], ["Ga", 0.1667, 0.8333, 0.2265], ["Ga", 0.0, 0.0, 0.2265], ["Ga", 0.1667, 0.3333, 0.2265], ["Ga", 0.3333, 0.6667, 0.2265], ["Ga", 0.3333, 0.1667, 0.2265], ["Ga", 0.5, 0.5, 0.2265], ["Ga", 0.6667, 0.8333, 0.2265], ["Ga", 0.5, 0.0, 0.2265], ["Ga", 0.6667, 0.3333, 0.2265], ["Ga", 0.8333, 0.6667, 0.2265], ["Ga", 0.8333, 0.1667, 0.2265], ["N", 0.1667, 0.6667, 0.2405], ["N", 0.3333, 1.0, 0.2405], ["N", 0.1667, 0.1667, 0.2405], ["N", 0.3333, 0.5, 0.2405], ["N", 0.5, 0.8333, 0.2405], ["N", 0.5, 0.3333, 0.2405], ["N", 0.6667, 0.6667, 0.2405], ["N", 0.8333, 1.0, 0.2405], ["N", 0.6667, 0.1667, 0.2405], ["N", 0.8333, 0.5, 0.2405], ["N", 0.0, 0.8333, 0.2405], ["N", 1.0, 0.3333, 0.2405], ["H", 0.3333, 1.0, 0.2627], ["H", 0.1667, 0.1667, 0.2627], ["H", 0.3333, 0.5, 0.2627], ["H", 0.5, 0.8333, 0.2627], ["H", 0.6667, 0.6667, 0.2627], ["H", 0.6667, 0.1667, 0.2627], ["H", 0.8333, 0.5, 0.2627], ["H", 0.0, 0.8333, 0.2627], ["H", 1.0, 0.3333, 0.2627], ["O", 0.9261, 0.8819, 0.8729], ["Zn", 0.011, 0.856, 0.6815], ["Ti", 0.0886, 0.6781, 0.7715], ["O", 0.5163, 0.501, 0.6515], ["Ti", 0.7622, 0.9286, 0.7217], ["Ti", 0.6607, 0.0229, 0.9366], ["O", 0.6915, 0.3507, 0.6509], ["O", 0.0522, 0.195, 0.7009], ["O", 0.6692, 0.9238, 0.8162], ["Ti", 0.6579, 0.525, 0.9421], ["Zn", 0.9849, 0.9447, 0.8325], ["O", 0.9139, 0.2374, 0.7978], ["O", 0.1785, 0.8323, 0.9609], ["O", 0.165, 0.4916, 0.6975], ["O", 0.5564, 0.5952, 0.8458], ["O", 0.1515, 0.4039, 0.8548], ["O", 0.2487, 0.2584, 0.7762], ["O", 0.1631, 0.3184, 0.65], ["O", 0.4982, 0.526, 0.9584], ["Zn", 0.8146, 0.8417, 0.9422], ["Ti", 0.1746, 0.6846, 0.9424], ["O", 0.677, 0.4559, 0.9079], ["Zn", 0.0267, 0.1557, 0.7716], ["Ti", 0.1672, 0.157, 0.6789], ["O", 0.3494, 0.1612, 0.9589], ["O", 0.2807, 0.7373, 0.7702], ["O", 0.8217, 0.1804, 0.6516], ["Zn", 0.1904, 0.003, 0.9424], ["Zn", 0.0862, 0.3929, 0.8142], ["O", 0.1083, 0.7927, 0.8522], ["Zn", 0.3339, 0.484, 0.6681], ["O", 0.195, 0.1097, 0.8425], ["O", 0.3902, 0.6034, 0.8963], ["O", 0.7461, 0.0918, 0.8666], ["Ti", 0.1346, 0.2304, 0.8616], ["O", 0.5916, 0.807, 0.7365], ["Zn", 0.8677, 0.0195, 0.8823], ["O", 0.1048, 0.3124, 0.9582], ["O", 0.6377, 0.8368, 0.9607], ["O", 0.0246, 0.5314, 0.9604], ["Ti", 0.1729, 0.6711, 0.6776], ["O", 0.7063, 0.0474, 0.7038], ["Zn", 0.6035, 0.4418, 0.8494], ["Zn", 0.3487, 0.0235, 0.6758], ["Ti", 0.0616, 0.8406, 0.8844], ["O", 0.9709, 0.6822, 0.9082], ["O", 0.3074, 0.481, 0.8108], ["Ti", 0.361, 0.5161, 0.8587], ["O", 0.5307, 0.8532, 0.9121], ["O", 0.3316, 0.778, 0.7005], ["O", 0.5488, 0.6124, 0.7015], ["O", 0.7706, 0.6963, 0.7497], ["O", 0.983, 0.7223, 0.7968], ["O", 0.8185, 0.0056, 0.9228], ["O", 0.6494, 0.3688, 0.962], ["Zn", 0.8851, 0.6258, 0.7287], ["Zn", 0.2501, 0.1059, 0.8013], ["O", 0.0097, 0.9821, 0.9586], ["Ti", 0.5717, 0.2348, 0.7976], ["O", 0.5462, 0.6423, 0.7841], ["O", 0.3237, 0.6491, 0.6516], ["O", 0.9102, 0.393, 0.9044], ["Ti", 0.6769, 0.6774, 0.6732], ["Ti", 0.5795, 0.6137, 0.7427], ["O", 0.3755, 0.7024, 0.8464], ["O", 0.0102, 0.6702, 0.6925], ["O", 0.3502, 0.5211, 0.7453], ["Ti", 0.1949, 0.3826, 0.7231], ["Zn", 0.8861, 0.3331, 0.762], ["O", 0.7259, 0.5057, 0.7019], ["O", 0.8191, 0.83, 0.6958], ["Ti", 0.6357, 0.7389, 0.8166], ["O", 0.6545, 0.6816, 0.9182], ["Ti", 0.8512, 0.5056, 0.8933], ["O", 0.5221, 0.0139, 0.9619], ["Ti", 0.6891, 0.1702, 0.6804], ["Ti", 0.5959, 0.1277, 0.8705], ["O", 0.2116, 0.0008, 0.9011], ["Ti", 0.7844, 0.1033, 0.8261], ["Zn", 0.9776, 0.6231, 0.8323], ["O", 0.3403, 0.1772, 0.6516], ["O", 0.8088, 0.6696, 0.961], ["Zn", 0.0004, 0.311, 0.6734], ["O", 0.0511, 0.0015, 0.7915], ["O", 0.317, 0.3331, 0.697], ["O", 0.3385, 0.3481, 0.8694], ["O", 0.805, 0.177, 0.9599], ["O", 0.1882, 0.0186, 0.6966], ["O", 0.8094, 0.7863, 0.8105], ["O", 0.053, 0.3207, 0.7496], ["Ti", 0.399, 0.4203, 0.7848], ["O", 0.9574, 0.114, 0.8404], ["O", 0.0702, 0.1746, 0.8968], ["Zn", 0.02, 0.1423, 0.9372], ["O", 0.5391, 0.2012, 0.697], ["O", 0.8181, 0.6499, 0.6519], ["O", 0.324, 0.6725, 0.958], ["O", 0.5288, 0.2498, 0.8658], ["O", 0.6612, 0.1814, 0.826], ["O", 0.4403, 0.9619, 0.8685], ["Zn", 0.4933, 0.333, 0.6744], ["Zn", 0.3011, 0.6675, 0.8074], ["O", 0.8375, 0.3407, 0.6949], ["O", 0.8813, 0.9821, 0.7516], ["Zn", 0.4827, 0.828, 0.6704], ["O", 0.618, 0.1369, 0.9123], ["O", 0.5255, 0.4313, 0.7507], ["O", 0.0107, 0.5128, 0.6517], ["O", 0.5169, 0.3692, 0.8081], ["O", 0.6856, 0.2831, 0.7644], ["O", 0.0513, 0.8066, 0.7481], ["Zn", 0.6069, 0.3295, 0.7307], ["Ti", 0.8381, 0.4883, 0.6738], ["O", 0.2033, 0.8229, 0.6528], ["Zn", 0.9579, 0.3483, 0.9408], ["Zn", 0.3326, 0.1452, 0.8732], ["Ti", 0.9329, 0.8306, 0.7728], ["O", 0.5137, 0.0116, 0.655], ["O", 0.0878, 0.5665, 0.8075], ["Zn", 0.5234, 0.1842, 0.9437], ["Zn", 0.3826, 0.7224, 0.7378], ["Ti", 0.5047, 0.6832, 0.9309], ["O", 0.9654, 0.5288, 0.751], ["Ti", 0.388, 0.785, 0.883], ["O", 0.0342, 0.0076, 0.6523], ["O", 0.4083, 0.0935, 0.791], ["O", 0.8108, 0.5048, 0.8538], ["O", 0.2313, 0.7296, 0.9044], ["O", 0.6315, 0.7959, 0.6524]]}, "structure_after_r2scan": {"lattice_angstrom": [[9.567, 5.524, 0.0], [-9.567, 5.524, 0.0], [0.0, 0.0, 45.858]], "sites_fractional": [["Ga", 0.0042, 0.4994, 0.6112], ["Ga", 0.1727, 0.8308, 0.6131], ["Ga", 0.0058, 0.9995, 0.6133], ["Ga", 0.1665, 0.3278, 0.6104], ["Ga", 0.3329, 0.6619, 0.611], ["Ga", 0.335, 0.1672, 0.6118], ["Ga", 0.5047, 0.4981, 0.6109], ["Ga", 0.6661, 0.831, 0.6119], ["Ga", 0.5031, 0.0025, 0.6133], ["Ga", 0.6712, 0.3339, 0.6108], ["Ga", 0.8357, 0.6645, 0.6115], ["Ga", 0.8335, 0.1656, 0.612], ["N", 0.1692, 0.6653, 0.5972], ["N", 0.3362, 0.9996, 0.5988], ["N", 0.1685, 0.1633, 0.5969], ["N", 0.3364, 0.4971, 0.5976], ["N", 0.5005, 0.8339, 0.5987], ["N", 0.5037, 0.3321, 0.5975], ["N", 0.6702, 0.6673, 0.5976], ["N", 0.8355, 0.9977, 0.5993], ["N", 0.6671, 0.1653, 0.5977], ["N", 0.8376, 0.5001, 0.5973], ["N", 0.0045, 0.8309, 0.5991], ["N", 0.0005, 0.3314, 0.5976], ["Ga", 0.1668, 0.6668, 0.5551], ["Ga", 0.3338, 0.9999, 0.5559], ["Ga", 0.1669, 0.1659, 0.555], ["Ga", 0.3337, 0.4996, 0.5552], ["Ga", 0.5001, 0.834, 0.5557], ["Ga", 0.5002, 0.3329, 0.5551], ["Ga", 0.6673, 0.6669, 0.5552], ["Ga", 0.8341, 0.9998, 0.556], ["Ga", 0.6663, 0.1662, 0.5553], ["Ga", 0.834, 0.5002, 0.5551], ["Ga", 0.001, 0.8333, 0.556], ["Ga", 0.9999, 0.3332, 0.5552], ["N", 0.0, 0.5, 0.5412], ["N", 0.1667, 0.8333, 0.5412], ["N", 0.0, 0.0, 0.5412], ["N", 0.1667, 0.3333, 0.5412], ["N", 0.3333, 0.6667, 0.5412], ["N", 0.3333, 0.1667, 0.5412], ["N", 0.5, 0.5, 0.5412], ["N", 0.6667, 0.8333, 0.5412], ["N", 0.5, 0.0, 0.5412], ["N", 0.6667, 0.3333, 0.5412], ["N", 0.8333, 0.6667, 0.5412], ["N", 0.8333, 0.1667, 0.5412], ["Ga", 0.0, 0.5, 0.4986], ["Ga", 0.1667, 0.8333, 0.4986], ["Ga", 0.0, 0.0, 0.4986], ["Ga", 0.1667, 0.3333, 0.4986], ["Ga", 0.3333, 0.6667, 0.4986], ["Ga", 0.3333, 0.1667, 0.4986], ["Ga", 0.5, 0.5, 0.4986], ["Ga", 0.6667, 0.8333, 0.4986], ["Ga", 0.5, 0.0, 0.4986], ["Ga", 0.6667, 0.3333, 0.4986], ["Ga", 0.8333, 0.6667, 0.4986], ["Ga", 0.8333, 0.1667, 0.4986], ["N", 0.1667, 0.6667, 0.4846], ["N", 0.3333, 1.0, 0.4846], ["N", 0.1667, 0.1667, 0.4846], ["N", 0.3333, 0.5, 0.4846], ["N", 0.5, 0.8333, 0.4846], ["N", 0.5, 0.3333, 0.4846], ["N", 0.6667, 0.6667, 0.4846], ["N", 0.8333, 1.0, 0.4846], ["N", 0.6667, 0.1667, 0.4846], ["N", 0.8333, 0.5, 0.4846], ["N", 0.0, 0.8333, 0.4846], ["N", 1.0, 0.3333, 0.4846], ["Ga", 0.1667, 0.6667, 0.4419], ["Ga", 0.3333, 1.0, 0.4419], ["Ga", 0.1667, 0.1667, 0.4419], ["Ga", 0.3333, 0.5, 0.4419], ["Ga", 0.5, 0.8333, 0.4419], ["Ga", 0.5, 0.3333, 0.4419], ["Ga", 0.6667, 0.6667, 0.4419], ["Ga", 0.8333, 1.0, 0.4419], ["Ga", 0.6667, 0.1667, 0.4419], ["Ga", 0.8333, 0.5, 0.4419], ["Ga", 0.0, 0.8333, 0.4419], ["Ga", 1.0, 0.3333, 0.4419], ["N", 0.0, 0.5, 0.428], ["N", 0.1667, 0.8333, 0.428], ["N", 0.0, 0.0, 0.428], ["N", 0.1667, 0.3333, 0.428], ["N", 0.3333, 0.6667, 0.428], ["N", 0.3333, 0.1667, 0.428], ["N", 0.5, 0.5, 0.428], ["N", 0.6667, 0.8333, 0.428], ["N", 0.5, 0.0, 0.428], ["N", 0.6667, 0.3333, 0.428], ["N", 0.8333, 0.6667, 0.428], ["N", 0.8333, 0.1667, 0.428], ["Ga", 0.0, 0.5, 0.3853], ["Ga", 0.1667, 0.8333, 0.3853], ["Ga", 0.0, 0.0, 0.3853], ["Ga", 0.1667, 0.3333, 0.3853], ["Ga", 0.3333, 0.6667, 0.3853], ["Ga", 0.3333, 0.1667, 0.3853], ["Ga", 0.5, 0.5, 0.3853], ["Ga", 0.6667, 0.8333, 0.3853], ["Ga", 0.5, 0.0, 0.3853], ["Ga", 0.6667, 0.3333, 0.3853], ["Ga", 0.8333, 0.6667, 0.3853], ["Ga", 0.8333, 0.1667, 0.3853], ["N", 0.1667, 0.6667, 0.3713], ["N", 0.3333, 1.0, 0.3713], ["N", 0.1667, 0.1667, 0.3713], ["N", 0.3333, 0.5, 0.3713], ["N", 0.5, 0.8333, 0.3713], ["N", 0.5, 0.3333, 0.3713], ["N", 0.6667, 0.6667, 0.3713], ["N", 0.8333, 1.0, 0.3713], ["N", 0.6667, 0.1667, 0.3713], ["N", 0.8333, 0.5, 0.3713], ["N", 0.0, 0.8333, 0.3713], ["N", 1.0, 0.3333, 0.3713], ["H", 0.3333, 1.0, 0.3491], ["H", 0.1667, 0.1667, 0.3491], ["H", 0.3333, 0.5, 0.3491], ["H", 0.5, 0.8333, 0.3491], ["H", 0.6667, 0.6667, 0.3491], ["H", 0.6667, 0.1667, 0.3491], ["H", 0.8333, 0.5, 0.3491], ["H", 0.0, 0.8333, 0.3491], ["H", 1.0, 0.3333, 0.3491], ["Ga", 0.001, 0.5044, 0.0007], ["Ga", 0.1674, 0.8345, 0.0016], ["Ga", 0.0015, 0.9997, 0.9993], ["Ga", 0.1569, 0.3308, 0.9971], ["Ga", 0.3315, 0.6678, 0.9988], ["Ga", 0.3364, 0.17, 0.9988], ["Ga", 0.4945, 0.5018, 0.9996], ["Ga", 0.6608, 0.8334, 0.0005], ["Ga", 0.4988, 0.0001, 0.0014], ["Ga", 0.6648, 0.3386, 0.0015], ["Ga", 0.8312, 0.6684, 0.0013], ["Ga", 0.828, 0.1691, 0.0001], ["N", 0.1679, 0.6687, 0.0145], ["N", 0.3326, 0.0021, 0.0143], ["N", 0.1669, 0.1686, 0.0124], ["N", 0.3259, 0.498, 0.0123], ["N", 0.4952, 0.8318, 0.0147], ["N", 0.4967, 0.3376, 0.0143], ["N", 0.6628, 0.6675, 0.0143], ["N", 0.8332, 0.0014, 0.0128], ["N", 0.6636, 0.1708, 0.0148], ["N", 0.8343, 0.5034, 0.0143], ["N", 0.9995, 0.8336, 0.0142], ["N", 0.9954, 0.3349, 0.014], ["Ga", 0.1674, 0.6669, 0.0568], ["Ga", 0.3336, 0.0008, 0.0567], ["Ga", 0.1672, 0.1676, 0.0556], ["Ga", 0.3318, 0.4994, 0.0556], ["Ga", 0.4989, 0.8327, 0.0568], ["Ga", 0.499, 0.3338, 0.0566], ["Ga", 0.6657, 0.6665, 0.0567], ["Ga", 0.8336, 0.0003, 0.056], ["Ga", 0.6666, 0.1674, 0.0569], ["Ga", 0.8338, 0.5004, 0.0568], ["Ga", 0.0, 0.8336, 0.0568], ["Ga", 0.9998, 0.3335, 0.0563], ["N", 0.0, 0.5, 0.0706], ["N", 0.1667, 0.8333, 0.0706], ["N", 0.0, 0.0, 0.0706], ["N", 0.1667, 0.3333, 0.0706], ["N", 0.3333, 0.6667, 0.0706], ["N", 0.3333, 0.1667, 0.0706], ["N", 0.5, 0.5, 0.0706], ["N", 0.6667, 0.8333, 0.0706], ["N", 0.5, 0.0, 0.0706], ["N", 0.6667, 0.3333, 0.0706], ["N", 0.8333, 0.6667, 0.0706], ["N", 0.8333, 0.1667, 0.0706], ["Ga", 0.0, 0.5, 0.1133], ["Ga", 0.1667, 0.8333, 0.1133], ["Ga", 0.0, 0.0, 0.1133], ["Ga", 0.1667, 0.3333, 0.1133], ["Ga", 0.3333, 0.6667, 0.1133], ["Ga", 0.3333, 0.1667, 0.1133], ["Ga", 0.5, 0.5, 0.1133], ["Ga", 0.6667, 0.8333, 0.1133], ["Ga", 0.5, 0.0, 0.1133], ["Ga", 0.6667, 0.3333, 0.1133], ["Ga", 0.8333, 0.6667, 0.1133], ["Ga", 0.8333, 0.1667, 0.1133], ["N", 0.1667, 0.6667, 0.1272], ["N", 0.3333, 1.0, 0.1272], ["N", 0.1667, 0.1667, 0.1272], ["N", 0.3333, 0.5, 0.1272], ["N", 0.5, 0.8333, 0.1272], ["N", 0.5, 0.3333, 0.1272], ["N", 0.6667, 0.6667, 0.1272], ["N", 0.8333, 1.0, 0.1272], ["N", 0.6667, 0.1667, 0.1272], ["N", 0.8333, 0.5, 0.1272], ["N", 0.0, 0.8333, 0.1272], ["N", 1.0, 0.3333, 0.1272], ["Ga", 0.1667, 0.6667, 0.1699], ["Ga", 0.3333, 1.0, 0.1699], ["Ga", 0.1667, 0.1667, 0.1699], ["Ga", 0.3333, 0.5, 0.1699], ["Ga", 0.5, 0.8333, 0.1699], ["Ga", 0.5, 0.3333, 0.1699], ["Ga", 0.6667, 0.6667, 0.1699], ["Ga", 0.8333, 1.0, 0.1699], ["Ga", 0.6667, 0.1667, 0.1699], ["Ga", 0.8333, 0.5, 0.1699], ["Ga", 0.0, 0.8333, 0.1699], ["Ga", 1.0, 0.3333, 0.1699], ["N", 0.0, 0.5, 0.1839], ["N", 0.1667, 0.8333, 0.1839], ["N", 0.0, 0.0, 0.1839], ["N", 0.1667, 0.3333, 0.1839], ["N", 0.3333, 0.6667, 0.1839], ["N", 0.3333, 0.1667, 0.1839], ["N", 0.5, 0.5, 0.1839], ["N", 0.6667, 0.8333, 0.1839], ["N", 0.5, 0.0, 0.1839], ["N", 0.6667, 0.3333, 0.1839], ["N", 0.8333, 0.6667, 0.1839], ["N", 0.8333, 0.1667, 0.1839], ["Ga", 0.0, 0.5, 0.2265], ["Ga", 0.1667, 0.8333, 0.2265], ["Ga", 0.0, 0.0, 0.2265], ["Ga", 0.1667, 0.3333, 0.2265], ["Ga", 0.3333, 0.6667, 0.2265], ["Ga", 0.3333, 0.1667, 0.2265], ["Ga", 0.5, 0.5, 0.2265], ["Ga", 0.6667, 0.8333, 0.2265], ["Ga", 0.5, 0.0, 0.2265], ["Ga", 0.6667, 0.3333, 0.2265], ["Ga", 0.8333, 0.6667, 0.2265], ["Ga", 0.8333, 0.1667, 0.2265], ["N", 0.1667, 0.6667, 0.2405], ["N", 0.3333, 1.0, 0.2405], ["N", 0.1667, 0.1667, 0.2405], ["N", 0.3333, 0.5, 0.2405], ["N", 0.5, 0.8333, 0.2405], ["N", 0.5, 0.3333, 0.2405], ["N", 0.6667, 0.6667, 0.2405], ["N", 0.8333, 1.0, 0.2405], ["N", 0.6667, 0.1667, 0.2405], ["N", 0.8333, 0.5, 0.2405], ["N", 0.0, 0.8333, 0.2405], ["N", 1.0, 0.3333, 0.2405], ["H", 0.3333, 1.0, 0.2627], ["H", 0.1667, 0.1667, 0.2627], ["H", 0.3333, 0.5, 0.2627], ["H", 0.5, 0.8333, 0.2627], ["H", 0.6667, 0.6667, 0.2627], ["H", 0.6667, 0.1667, 0.2627], ["H", 0.8333, 0.5, 0.2627], ["H", 0.0, 0.8333, 0.2627], ["H", 1.0, 0.3333, 0.2627], ["O", 0.9345, 0.8755, 0.8774], ["Zn", 0.0146, 0.8538, 0.6823], ["Ti", 0.0976, 0.6702, 0.7713], ["O", 0.517, 0.5005, 0.6515], ["Ti", 0.7708, 0.9266, 0.7223], ["Ti", 0.664, 0.0183, 0.9368], ["O", 0.6905, 0.3494, 0.6512], ["O", 0.0527, 0.189, 0.7009], ["O", 0.6762, 0.914, 0.8178], ["Ti", 0.662, 0.5238, 0.942], ["Zn", 0.9996, 0.9287, 0.8345], ["O", 0.9238, 0.2285, 0.7986], ["O", 0.1793, 0.8285, 0.9606], ["O", 0.1666, 0.4878, 0.697], ["O", 0.565, 0.5885, 0.8467], ["O", 0.159, 0.3944, 0.8546], ["O", 0.263, 0.2523, 0.7787], ["O", 0.163, 0.3145, 0.65], ["O", 0.5013, 0.5246, 0.9585], ["Zn", 0.8187, 0.8384, 0.9411], ["Ti", 0.1729, 0.682, 0.9412], ["O", 0.6858, 0.4561, 0.9079], ["Zn", 0.0401, 0.1473, 0.7718], ["Ti", 0.1679, 0.1539, 0.679], ["O", 0.3543, 0.1596, 0.959], ["O", 0.2908, 0.7338, 0.7706], ["O", 0.8221, 0.1755, 0.6516], ["Zn", 0.1953, 0.002, 0.9423], ["Zn", 0.0977, 0.3872, 0.8138], ["O", 0.1043, 0.7956, 0.8505], ["Zn", 0.3335, 0.4802, 0.6676], ["O", 0.2055, 0.102, 0.843], ["O", 0.3938, 0.5969, 0.8967], ["O", 0.7594, 0.0927, 0.867], ["Ti", 0.1428, 0.2215, 0.8618], ["O", 0.6006, 0.8024, 0.737], ["Zn", 0.8759, 0.0152, 0.8827], ["O", 0.1088, 0.3104, 0.9583], ["O", 0.6415, 0.8343, 0.9606], ["O", 0.0262, 0.5282, 0.9602], ["Ti", 0.175, 0.6684, 0.6776], ["O", 0.711, 0.0429, 0.7043], ["Zn", 0.6155, 0.4387, 0.8506], ["Zn", 0.3525, 0.0235, 0.6763], ["Ti", 0.0715, 0.835, 0.8856], ["O", 0.9863, 0.6744, 0.9097], ["O", 0.3201, 0.4765, 0.8117], ["Ti", 0.367, 0.5086, 0.8585], ["O", 0.5361, 0.8486, 0.9121], ["O", 0.3348, 0.7749, 0.7004], ["O", 0.5617, 0.6067, 0.702], ["O", 0.7781, 0.6896, 0.7501], ["O", 0.9777, 0.6999, 0.7958], ["O", 0.8235, 0.0049, 0.9231], ["O", 0.651, 0.3668, 0.962], ["Zn", 0.8933, 0.619, 0.7295], ["Zn", 0.2602, 0.0958, 0.8017], ["O", 0.0141, 0.9797, 0.9586], ["Ti", 0.5848, 0.2276, 0.7977], ["O", 0.5556, 0.634, 0.7848], ["O", 0.3244, 0.6462, 0.6514], ["O", 0.9153, 0.3845, 0.9043], ["Ti", 0.6808, 0.6787, 0.6724], ["Ti", 0.5871, 0.6096, 0.7429], ["O", 0.3823, 0.6946, 0.8467], ["O", 0.0128, 0.6676, 0.6927], ["O", 0.3592, 0.5255, 0.7431], ["Ti", 0.2056, 0.3849, 0.723], ["Zn", 0.8991, 0.3267, 0.7625], ["O", 0.7339, 0.4951, 0.7038], ["O", 0.8233, 0.8286, 0.6957], ["Ti", 0.6465, 0.7315, 0.8174], ["O", 0.6576, 0.6773, 0.9179], ["Ti", 0.8598, 0.5008, 0.8939], ["O", 0.5245, 0.0106, 0.962], ["Ti", 0.691, 0.163, 0.6807], ["Ti", 0.605, 0.1226, 0.8701], ["O", 0.2228, 0.9961, 0.9014], ["Ti", 0.7955, 0.0948, 0.8267], ["Zn", 0.9856, 0.6146, 0.8322], ["O", 0.344, 0.1768, 0.6519], ["O", 0.8123, 0.6678, 0.961], ["Zn", 0.0008, 0.3052, 0.6744], ["O", 0.0613, 0.9904, 0.7922], ["O", 0.3195, 0.3316, 0.697], ["O", 0.3471, 0.3415, 0.8698], ["O", 0.807, 0.1736, 0.9601], ["O", 0.1909, 0.0165, 0.6968], ["O", 0.8217, 0.7815, 0.8127], ["O", 0.0682, 0.3152, 0.7509], ["Ti", 0.4168, 0.4121, 0.7869], ["O", 0.9644, 0.098, 0.8412], ["O", 0.0798, 0.1695, 0.8972], ["Zn", 0.0248, 0.1405, 0.9373], ["O", 0.5429, 0.1963, 0.6974], ["O", 0.8178, 0.6467, 0.6522], ["O", 0.3229, 0.6704, 0.9575], ["O", 0.5396, 0.2459, 0.8662], ["O", 0.6704, 0.1724, 0.8261], ["O", 0.4498, 0.9563, 0.8677], ["Zn", 0.4994, 0.3318, 0.6741], ["Zn", 0.3131, 0.6604, 0.807], ["O", 0.8417, 0.334, 0.6945], ["O", 0.8904, 0.9759, 0.7522], ["Zn", 0.4821, 0.8252, 0.6697], ["O", 0.6219, 0.1307, 0.9123], ["O", 0.5294, 0.4247, 0.7517], ["O", 0.0119, 0.5119, 0.6517], ["O", 0.5324, 0.3624, 0.8093], ["O", 0.698, 0.2792, 0.7646], ["O", 0.0622, 0.8007, 0.7487], ["Zn", 0.6141, 0.3238, 0.7314], ["Ti", 0.8405, 0.483, 0.6741], ["O", 0.2069, 0.8211, 0.6529], ["Zn", 0.9608, 0.344, 0.9412], ["Zn", 0.3436, 0.1424, 0.8739], ["Ti", 0.9417, 0.8216, 0.7735], ["O", 0.5164, 0.0103, 0.655], ["O", 0.0986, 0.5611, 0.8078], ["Zn", 0.5285, 0.1811, 0.9433], ["Zn", 0.392, 0.7241, 0.7374], ["Ti", 0.5064, 0.6779, 0.9306], ["O", 0.9793, 0.5215, 0.7501], ["Ti", 0.3952, 0.7801, 0.8826], ["O", 0.0365, 0.0038, 0.6524], ["O", 0.4208, 0.0885, 0.7907], ["O", 0.8214, 0.4992, 0.8546], ["O", 0.2382, 0.73, 0.9034], ["O", 0.633, 0.7967, 0.6525]]}, "definitions": "The barrier for holes is the channel's valence edge less the insulator's, and that for electrons is the insulator's conduction edge less the channel's. By our own rule, the glass's valence edge passes over one filled level for every 20 anions, which in oxides usually puts it 0.2 to 0.7 eV under the highest, and with nitrogen can put it further. Its conduction edge passes over up to as many empty levels that are spread over fewer than ten atoms.", "run_times": ["r²SCAN and HSE06 on the channel's crystal (4 atoms): 11 s on 16 vCPUs (Intel Xeon).", "melt, quench and vibrations of the glass with PET-MAD, 6 runs (115 atoms): 2,276 to 3,147 s each on 4 vCPUs (AMD EPYC).", "r²SCAN relaxation of the glass in the DFT code, 6 runs (115 atoms): 285 to 706 s each on 16 vCPUs (AMD EPYC, Intel Xeon).", "levels of the glass in the DFT code, once with HSE06 and twice with dielectric-dependent PBE0, 6 runs (115 atoms): 351 to 687 s each on 16 vCPUs (AMD EPYC, Intel Xeon).", "melt and quench of the insulator on the channel with PET-MAD, 10 runs (297 atoms): 748 to 1,887 s each on 16 vCPUs (AMD EPYC, Intel Xeon).", "r²SCAN relaxation of the stack in the DFT code, 10 runs (387 atoms): 408 to 1,286 s each on 16 vCPUs (Intel Xeon)."]}